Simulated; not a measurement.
{"formula": "DyRh2B2C", "space_group": "I4/mmm", "property": "optical response and colour of a metal", "method": {"name": "r²SCAN", "program": "our DFT code", "known_error": "In our tests on 21 metals, its reflectance near 633 nm missed the measured one by 4 percentage points in the median, but by 19 to 28 in copper, TiN and AuAl₂, and in an earlier test by 38 in VN."}, "notes": ["The spectrum is that of independent particles, without local fields or spin–orbit coupling. The free electrons' damping isn't calculated, but taken as 0.1 eV. The transitions between bands are smeared by 0.1 eV, and their lifetimes, which would smooth peaks and dips, are left out.", "A reflectance is a flat surface's at normal incidence, and the colour is that of its mirror reflection in daylight. They and ε are means over polarisations. The film is free-standing and has that mean ε, and the sunlight is AM1.5G. The sphere is far smaller than the wavelength, and a value for a range is a mean over photon energy.", "The 4f electrons of Dy are held in the core, so every transition from or to them is missing.", "The lowest plasmon is taken as the first energy at which ε₁ rises through zero with an ε₂ under 2, or under 5 if that zero is sharp. The strongest peak of energy loss can lie far higher. Over 8 eV ε₁ often grazes zero, so the plasmon can be many eV wide, and another zero could have counted. Its energy hasn't been tested against measurement.", "The remaining notes are on the crystal's structure and ground state.", "Dy is calculated as trivalent, with its 4f electrons held in the core, so their moment and levels are left out. Its PAW file is pslibrary's, regenerated with an added f projector that was set by agreement with VASP."], "structure": {"cell": {"a": 3.765, "c": 10.326}, "sites": [["Dy", "2a", 0, 0, 0], ["Rh", "4d", 0, 0.5, 0.25], ["B", "4e", 0, 0, 0.3555], ["C", "2b", 0, 0, 0.5]], "relaxed_in": "r²SCAN", "starting_structure": "a calculated one from the Materials Project"}, "values": {"unscreened_plasma_energy_of_free_electrons_eV": 4.73, "least_unscreened_plasma_energy_over_polarisations_eV": 4.4, "polarisation_of_plasmon_and_onset": "across c", "lowest_plasmon_eV": 14.78, "interband_onset_eV": null, "reflectance_percent": {"450 nm": 52, "550 nm": 50, "633 nm": 49, "650 nm": 49}, "permittivity_at_633_nm": {"ε1": 2.9, "ε2": 18}, "interband_ε2": {"0.5 eV": 22, "0.75 eV": 25, "1 eV": 26, "1.25 eV": 22, "1.5 eV": 19, "2 eV": 17, "3 eV": 15, "5 eV": 6.9}, "colour_CIELAB": {"L*": 76, "a*": 0, "b*": -2, "C*": 2}, "sunlight_absorbed_by_an_opaque_piece_percent": 45, "daylight_through_a_10_nm_film_percent": 25, "width_of_hyperbolic_range_eV": 0.0, "absorption_of_a_small_sphere_in_water_um2_per_um3": {"400 to 700 nm": 16, "700 to 1350 nm": 6.6}, "mean_interband_ε2_from_800_to_2500_nm": 23}, "ground_state": {"method": "r²SCAN", "program": "our DFT code", "energy_above_hull_meV_per_atom": 0, "magnetic_order_without_4f_moments": "none"}, "notes_on_the_results": {"notes": ["The free electrons' plasma energy is 4.73 eV (4.9 across c and 4.4 along c). The plasmon is given for light polarised across c, where the crystal conducts best. That polarisation's ε₁ first rises through zero at 1.48 eV, but with an ε₂ of 18 that is too damped to count as a plasmon. The lowest zero that is sharp, or has little loss, is the plasmon at 14.78 eV.", "Up to 8 eV, the mean ε₂ of the transitions between bands has a local peak of 28 at 0.9 eV. For light polarised across c, the ε₂ of the transitions between bands is already over 1 at 0.3 eV, the lowest energy that is looked at, so no onset is given. A clear window, in which it stays under 1 just above the plasmon, is looked for only where the plasmon lies under 5 eV.", "The absorption of a small sphere of it in water has no strong, clear peak between 0.5 and 5 eV, but rises to 53 μm² per μm³ by 5 eV. The sphere's plasmon needs ε₁ near −3.5 and a small ε₂.", "From 3.45 eV to 5.04 eV, ε₁ is negative for one polarisation and positive for another, and that is the widest of several such stretches. But to count as hyperbolic it has to be larger in size than ε₂ in both, and no such range is 0.05 eV wide. Within that stretch it comes nearest at 4.48 eV, where ε is 3.3 + 6.9i across c and −2.5 + 5.2i along c."]}, "run_times": {"this_property": ["Our DFT code, r²SCAN single point with independent-particle optics (6 atoms, 864 k-points, 40 empty bands): 3.2 min on 4 vCPUs (AMD EPYC)."]}}